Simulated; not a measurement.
{"formula": "PmGaTeO6", "space_group": "P-31c", "property": "effective masses", "method": {"name": "r²SCAN without spin–orbit coupling or phonons, as the bare bands' conductivity masses, averaged over each edge's carriers at 300 K", "program": "Our DFT code and BoltzTraP2 26.3.1"}, "notes": ["A carrier's mass is the harmonic mean over directions.", "The distance to the next band is the least at one k-point, among the states within 0.1 eV of the edge.", "Real 4f levels, which are left out, can lie within the gap, and then take the place of a band edge.", "Coordinates of k are in the reciprocal axes of the conventional cell.", "The remaining notes are on the crystal's structure and ground state.", "Pm is calculated as trivalent, with its 4f electrons held in the core, so their moment and levels are left out. Its PAW file is pslibrary's, regenerated with an added f projector that was set by agreement with VASP.", "The gap in r²SCAN is usually too narrow, but the 4f levels that are left out, above all Pr's and Tb's, can really lie inside a wide gap, and make the real one narrower still.", "The ground state's values with spin–orbit coupling are our DFT code's without it, plus the changes that VASP finds in r²SCAN, since our DFT code can't add it with our PAW files that hold 4f electrons in the core."], "caution": "Some of these results are doubtful; see the notes after them.", "structure": {"cell": {"a": 5.132, "c": 10.149}, "sites": [["Pm", "2b", 0, 0, 0], ["Ga", "2c", "1/3", "2/3", 0.25], ["Te", "2d", "2/3", "1/3", 0.25], ["O", "12i", 0.0084, 0.3728, 0.6433]], "relaxed_in": "r²SCAN", "starting_structure": "a calculated one from the Alexandria database"}, "values": {"electron_mass_mₑ": 0.5, "electron_masses_by_direction_mₑ": {"in the ab plane": 0.47, "along c": 0.56}, "electron_density_of_states_mass_mₑ": 0.48, "effective_density_of_conduction_states_at_300_K_per_cm3": 8.4e+18, "conduction_bottom_at": "Γ", "distance_to_the_next_conduction_band_eV": 0.8, "hole_mass_mₑ": 6.0, "hole_masses_by_direction_mₑ": {"in the ab plane": 7.0, "along c": 4.6}, "hole_density_of_states_mass_mₑ": 15, "effective_density_of_valence_states_at_300_K_per_cm3": 1.5e+21, "valence_top_at": "near k = (0.2, 0.18, 0.25)", "distance_to_the_next_valence_band_eV": 0.0}, "ground_state": {"method": "r²SCAN", "program": "our DFT code", "energy_above_hull_meV_per_atom": 0, "magnetic_order_without_4f_moments": "none"}, "notes_on_the_results": {"on_the_method": {"known_error": "We have no test on bands as narrow as its holes', whose masses depend strongly on the functional, and whose real carriers often hop as small polarons."}}, "run_times": {"this_property": ["Our DFT code, r²SCAN single point with band energies, 2 runs (18 atoms, 48 k-points): 14 s (bands at 1 k-point) and 18 s (bands at 35 k-points) on 4 vCPUs (Intel Xeon).", "Our DFT code, r²SCAN single point with band energies, 4 runs (18 atoms, 48 k-points): from 15 s to 38 s (both of those: bands at 320 k-points) on 16 vCPUs (Intel Xeon), summing to 95 s.", "BoltzTraP2, band interpolation and Boltzmann transport (18 atoms, 8 bands, 413 irreducible k-points): 10 s on 4 vCPUs (Intel Xeon).", "Together these used 28 vCPU-minutes."]}}